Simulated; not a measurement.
{"formula": "Sc3Al5", "space_group": "Pnma", "property": "relaxed structure and formation energy", "method": {"name": "r²SCAN", "program": "dft", "known_error": "On alloys and other crystals with few anions or none in our tests, it missed measured formation enthalpies by 0.05 eV per atom and volumes by 1.5% on average. Its competing phases and elements may have used any of our builds. Put on one zero, their energies agreed within 0.13 meV per atom in nine of ten, but about one magnetic run in fifty ended in another state."}, "notes": ["A learned potential took the relaxation's first steps, and DFT finished it. No distortion of lower symmetry was looked for, except any that an order of spins or orbitals brings, so the crystal may be unstable against one.", "The hull is built from a list of measured and predicted phases of these elements, in the same method. Most of those were relaxed by a learned potential and then loosely by DFT, which in a few left the potential's cell as it was.", "In our tests the cohesive energies of 22 transition metals missed by 0.4 eV per atom on average, and a compound carries its elements' errors in proportion.", "The states at the Fermi level are averaged over about 0.1 eV.", "A label such as Sc1 counts that element's sites, in the structure's order.", "The formation energy is relative to hcp Sc (ferromagnetic in r²SCAN, unlike the real metal; the moments lower that metal by about 40 meV per Sc atom) and fcc Al.", "Our list of phases has no other structure of this formula, so none was compared."], "values": {"formation_energy_eV_per_atom": -0.467, "energy_above_hull_meV_per_atom": 50, "cohesive_energy_eV_per_atom": 4.22, "band_gap_eV": 0.0, "states_at_fermi_level_per_eV_per_atom": 0.49, "unenhanced_sommerfeld_coefficient_mJ_per_K2_per_mol_of_atoms": 1.17, "density_g_per_cm3": 3.0, "volume_Å3_per_atom": 18.68, "magnetic_order": "none", "dimensions_of_bonding": 3, "is_polar": false, "nearest_neighbours_Å": {"Al–Al": 2.66, "Sc–Al": 2.79}, "neighbours": {"Sc1": "9 Al at 2.79 to 3.07 Å and 2 Sc at 3.37 Å", "Sc2": "10 Al at 2.84 to 3.14 Å and 2 Sc at 3.37 Å", "Al1": "5 Al at 2.66 to 3.26 Å and 6 Sc at 2.82 to 3.11 Å", "Al2": "6 Al at 2.73 to 3.12 Å and 5 Sc (1 at 2.79, 2 at 2.97 and 2 at 3.05 Å)", "Al3": "5 Al (3 at 2.71 to 2.73 and 2 at 3.12 to 3.26 Å) and 6 Sc at 2.85 to 3.14 Å", "Al4": "4 Al at 2.66 to 2.85 Å and 6 Sc at 2.85 to 3.08 Å"}, "lowest_mixture_of_other_formulas": [{"formula": "ScAl2", "space_group": "Fd-3m", "share_of_atoms": 0.75, "formation_energy_eV_per_atom": -0.53, "structure_is_from": "the Materials Project"}, {"formula": "ScAl", "space_group": "Pbam", "share_of_atoms": 0.25, "formation_energy_eV_per_atom": -0.479, "structure_is_from": "OQMD"}], "energy_above_that_mixture_meV_per_atom": 50}, "structure": {"cell": {"a": 10.962, "b": 9.379, "c": 5.815}, "sites": [["Sc", "4c", 0.0497, 0.25, 0.1482], ["Sc", "8d", 0.1408, 0.5097, 0.6149], ["Al", "4c", 0.0072, 0.25, 0.6257], ["Al", "4c", 0.2505, 0.25, 0.8537], ["Al", "4c", 0.2762, 0.25, 0.3873], ["Al", "8d", 0.0989, 0.5481, 0.1237]], "relaxed_in": "r²SCAN", "before_relaxation": {"source": "a guess, made by putting other elements into another crystal's structure, and relaxing or resizing it with learned potentials", "space_group": "Pnma", "cell": {"a": 11.029, "b": 9.391, "c": 5.814}, "sites": [["Sc", "4c", 0.052, 0.25, 0.1443], ["Sc", "8d", 0.142, 0.5084, 0.6173], ["Al", "4c", 0.0064, 0.25, 0.622], ["Al", "4c", 0.2527, 0.25, 0.8514], ["Al", "4c", 0.2777, 0.25, 0.3871], ["Al", "8d", 0.0982, 0.5493, 0.1238]]}}, "notes_on_the_results": {"notes": ["The relaxed crystal is itself among the listed phases, one built by analogy with a form of Sc₃Ga₅.", "No lower state came from starting with parallel or opposed spins."]}, "run_times": {"relaxation_and_ground_state": ["The learned potential PET-MAD, first guess at the structure, which DFT may not use (32 atoms): 7 s on 4 vCPUs (AMD EPYC).", "r²SCAN single point (32 atoms, 16 k-points, spin-polarised): 64 s on 4 vCPUs (Intel Xeon).", "r²SCAN single point, 11 runs: from 7 s (32 atoms, 60 k-points, light settings) to 56 s (64 atoms, 36 k-points, spin-polarised, light settings) on 16 vCPUs (Intel Xeon), summing to 4.4 min.", "r²SCAN relaxation (32 atoms, 72 k-points, 5 steps): 22 s on 16 vCPUs (Intel Xeon).", "r²SCAN single point with band energies (32 atoms, 90 k-points, bands at 102 k-points): 35 s on 16 vCPUs (Intel Xeon).", "Together these used 91 vCPU-minutes."]}}